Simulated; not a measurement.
{"formula": "MgNi2Pd8", "space_group": "P-1", "property": "Bader charges", "method": {"name": "r²SCAN, with Bader's analysis of the density", "program": "our DFT code", "known_error": "In our tests on over 100 crystals, our DFT code's and VASP's mean charges of an element differed by 0.01 e in the median, and by about 0.3 e at most, in perchlorates, where our DFT code's match a calculation with all the electrons."}, "notes": ["Sites are numbered by element in the order of the structure's list, and are given only where an element's atoms differ by 0.05 e or more.", "A Bader charge is not an oxidation state: in a salt it's usually smaller, and in an alloy it also counts how the atoms share the space.", "Our own script averages the atoms' charges, and gives any maximum of the density on a bond between two like atoms of a non-metal or metalloid to those atoms.", "Electrons between the atoms, as in an electride, count as an atom's unless the density has a maximum there.", "The remaining notes are on the crystal's structure and ground state.", "r²SCAN can give a metal moments that are too large, or that the real one lacks, and can choose the wrong order."], "values": {"mean_charges_e": {"Mg": 1.61, "Ni": 0.36, "Pd": -0.29}, "charges_of_unlike_sites_e": {"Pd1": -0.34, "Pd2": -0.26, "Pd3": -0.24, "Pd4": -0.32}, "mean_basin_volumes_Å3": {"Mg": 5.3, "Ni": 11.3, "Pd": 16.4}}, "structure": {"cell": {"a": 4.745, "b": 4.749, "c": 7.211, "alpha": 82.4, "beta": 88.93, "gamma": 80.09}, "sites": [["Mg", "1a", 0, 0, 0], ["Ni", "2i", 0.2791, 0.3615, 0.5487], ["Pd", "2i", 0.0841, 0.4409, 0.1949], ["Pd", "2i", 0.1821, 0.8807, 0.3744], ["Pd", "2i", 0.3735, 0.8324, 0.7223], ["Pd", "2i", 0.4535, 0.2806, 0.9065]], "relaxed_in": "r²SCAN", "starting_structure": "a calculated one from the Alexandria database"}, "ground_state": {"method": "r²SCAN", "program": "our DFT code", "energy_above_hull_meV_per_atom": 39, "magnetic_order": "ferromagnetic"}, "run_times": {"this_property": ["Our DFT code, r²SCAN single point with Bader charges (11 atoms, 616 k-points, spin-polarised): 2.0 min on 16 vCPUs (AMD EPYC)."]}}